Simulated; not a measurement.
{"series": "Core levels after adsorption of the compounds MH3 on Ru(0001), with a quarter layer of O in hcp hollows (2×2)", "what_changes": "the central atom M", "about": "These values are gathered from the members' own records, and the series may have further members that aren't given here. A pair of members is compared in the methods that have both. The methods disagree on it if two put it in opposite orders, each by more than any stated margin, and it's otherwise too close to tell if one is within that margin. Signs are counted likewise. A percentage is null where the mean size is within the margin. Agreement between methods doesn't show that they're right.", "quantities": [{"quantity": "shift of the named atom's line from the free molecule's, in eV", "methods_and_checks": ["Plane-wave PAW DFT in VASP 6.6.1, as the difference of total energies with and without a core hole, corrected on a surface for the hole's periodic images. Each functional takes the same structure, which r²SCAN+rVV10 in our DFT code relaxed, mostly from a learned potential's proposal. Each element's binding energies are tied to one measured line, so the functionals' agreement on their size shows little, and it's their changes between members that test them. The runs have a frozen core, and on our test molecules r²SCAN's 2p shifts of Al, Si, P and S were on average 6 to 7% larger than all-electron PySCF's, by up to 0.6 eV, and some metals' were off by as large a share or more. A small shift whose initial- and final-state parts nearly cancel can be off by a larger one. A member with unlike atoms of an element gives the sort that its note names. Unless the quantity names an element, that atom can be of another element from one member to the next, as the one that binds comes first. Outside metals each face has its own zero, its vacuum level, so a change of binding energy between faces includes that of their potentials, and spectra wouldn't show it as it stands. Members can differ in their site and coverage, and their own records have the known errors."], "members": [{"member": "BH3", "note": "1s of B in BH3, bonded to 3 H, and to 3 Ru of the surface; counted from free BH3's B bonded to 3 H; its sort is unchecked against measurements", "r²SCAN": -4.32, "RPBE": -4.48, "PBEsol": -4.25}, {"member": "PH3", "note": "2p3/2 of P in PH3, bonded to 3 H, and to Ru of the surface; counted from free PH3's P bonded to 3 H; its sort is unchecked against measurements", "r²SCAN": -1.33, "RPBE": -1.5, "PBEsol": -1.3}, {"member": "AsH3", "note": "3d5/2 of As in AsH3, bonded to 3 H, and to Ru of the surface; counted from free AsH3's As bonded to 3 H; its sort is unchecked against measurements", "r²SCAN": -1.38, "RPBE": -1.53, "PBEsol": -1.32}], "agreement": {"margin": 0.1, "all methods": {"on_each_member's_sign": {"agree": 3, "disagree": 0}, "on_each_pair's_order": {"agree": 2, "disagree": 0, "too_close_to_tell": 1}}, "RPBE against r²SCAN": {"on_each_member's_sign": {"agree": 3, "disagree": 0}, "on_each_pair's_order": {"agree": 2, "disagree": 0, "too_close_to_tell": 1}, "mean_difference": -0.16, "mean_absolute_difference_as_percent_of_the_mean_size": 6.8, "mean_absolute_difference_in_changes_between_members_as_percent_of_their_mean_size": 0.7}, "PBEsol against r²SCAN": {"on_each_member's_sign": {"agree": 3, "disagree": 0}, "on_each_pair's_order": {"agree": 2, "disagree": 0, "too_close_to_tell": 1}, "mean_difference": 0.0533, "mean_absolute_difference_as_percent_of_the_mean_size": 2.3, "mean_absolute_difference_in_changes_between_members_as_percent_of_their_mean_size": 1.3}}}, {"quantity": "shift from the substrate's own line, of a surface atom that the species has changed, in eV", "methods_and_checks": ["Plane-wave PAW DFT in VASP 6.6.1, as the difference of total energies with and without a core hole, corrected on a surface for the hole's periodic images. Each functional takes the same structure, which r²SCAN+rVV10 in our DFT code relaxed, mostly from a learned potential's proposal. Each element's binding energies are tied to one measured line, so the functionals' agreement on their size shows little, and it's their changes between members that test them. The runs have a frozen core, and on our test molecules r²SCAN's 2p shifts of Al, Si, P and S were on average 6 to 7% larger than all-electron PySCF's, by up to 0.6 eV, and some metals' were off by as large a share or more. A small shift whose initial- and final-state parts nearly cancel can be off by a larger one. A member with unlike atoms of an element gives the sort that its note names. Unless the quantity names an element, that atom can be of another element from one member to the next, as the one that binds comes first. Outside metals each face has its own zero, its vacuum level, so a change of binding energy between faces includes that of their potentials, and spectra wouldn't show it as it stands. Members can differ in their site and coverage, and their own records have the known errors."], "members": [{"member": "BH3", "note": "3d5/2 of surface Ru bonded to O and 9 Ru, and to B of the species; its sort is unchecked against measurements", "r²SCAN": -0.05, "RPBE": -0.05, "PBEsol": -0.05}, {"member": "PH3", "note": "3d5/2 of surface Ru bonded to 9 Ru, and to P of the species; its sort is unchecked against measurements", "r²SCAN": -0.36, "RPBE": -0.33, "PBEsol": -0.34}, {"member": "AsH3", "note": "3d5/2 of surface Ru bonded to 9 Ru, and to As of the species; its sort is unchecked against measurements", "r²SCAN": -0.36, "RPBE": -0.34, "PBEsol": -0.33}], "agreement": {"margin": 0.1, "all methods": {"on_each_member's_sign": {"agree": 2, "disagree": 0, "too_close_to_tell": 1}, "on_each_pair's_order": {"agree": 2, "disagree": 0, "too_close_to_tell": 1}}, "RPBE against r²SCAN": {"on_each_member's_sign": {"agree": 2, "disagree": 0, "too_close_to_tell": 1}, "on_each_pair's_order": {"agree": 2, "disagree": 0, "too_close_to_tell": 1}, "mean_difference": 0.0167, "mean_absolute_difference_as_percent_of_the_mean_size": 6.5, "mean_absolute_difference_in_changes_between_members_as_percent_of_their_mean_size": 9.7}, "PBEsol against r²SCAN": {"on_each_member's_sign": {"agree": 2, "disagree": 0, "too_close_to_tell": 1}, "on_each_pair's_order": {"agree": 2, "disagree": 0, "too_close_to_tell": 1}, "mean_difference": 0.0167, "mean_absolute_difference_as_percent_of_the_mean_size": 6.5, "mean_absolute_difference_in_changes_between_members_as_percent_of_their_mean_size": 9.7}}}]}